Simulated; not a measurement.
{"formula": "MgSnF4", "space_group": "C2", "property": "band gap", "method": {"name": "HSE06, without phonons or spin–orbit coupling, but for the values that name the coupling", "program": "dft", "known_error": "In our tests on ten ionic halides to which it gave 4 to 6 eV, HSE06 was 1.1 to 2.6 eV narrower than the measured band gap."}, "notes": ["HSE06's band edges were sought on its k-mesh, at points where the ground state's bands lie at or near their edges, and where its own levels pointed to a narrower gap. So a place that symmetry doesn't fix is usually taken from those bands, and is only rough.", "The change that spin–orbit coupling makes to the gap is from HSE06 made self-consistent with it.", "Coordinates of k are in the reciprocal axes of the conventional cell."], "caution": "The crystal's structure or ground state is in some doubt; see the notes after the results.", "structure": {"cell": {"a": 13.095, "b": 5.43, "c": 4.891, "beta": 108.88}, "sites": [["Mg", "2a", 0, 0, 0], ["Mg", "2b", 0, 0.4643, 0.5], ["Sn", "4c", 0.2081, 0.8578, 0.7336], ["F", "4c", 0.0532, 0.7401, 0.7919], ["F", "4c", 0.0644, 0.2241, 0.795], ["F", "4c", 0.1385, 0.0166, 0.327], ["F", "4c", 0.1497, 0.538, 0.476]], "relaxed_in": "r²SCAN+rVV10", "starting_structure": "a calculated one from the Materials Project"}, "values": {"band_gap_eV": 4.45, "gap_type": "indirect", "valence_top_at": "Γ", "conduction_bottom_at": "near k = (0.1, 0.3, −0.51)", "least_direct_gap_eV": 4.49, "least_direct_gap_at": "Γ", "band_gap_with_spin_orbit_eV": 4.42, "least_direct_gap_with_spin_orbit_eV": 4.46}, "ground_state": {"method": "r²SCAN+rVV10", "program": "dft", "energy_above_hull_meV_per_atom": 45, "band_gap_eV": 3.8, "band_gap_with_spin_orbit_eV": 3.77, "magnetic_order": "none"}, "notes_on_the_results": {"notes": ["The remaining notes are on the crystal's structure and ground state.", "Another structure of this formula, one from Alexandria in space group P-1, lies 23 meV per atom below the crystal."]}, "run_times": {"this_property": ["HSE06 single point with band energies, 2 runs (12 atoms): 11 s (32 k-points, bands at 2 k-points) and 12 s (30 k-points, bands at 1 k-point) on 16 vCPUs (AMD EPYC).", "HSE06+SOC single point with band energies (12 atoms, 30 k-points, bands at 1 k-point): 1.8 min on 16 vCPUs (Intel Xeon).", "Together these used 34 vCPU-minutes."]}}